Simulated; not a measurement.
{"formula": "Tl2NiHfO6", "space_group": "R3", "property": "relaxed structure and formation energy", "method": {"name": "r²SCAN+U (U = 2.4 eV on Ni)", "program": "our DFT code", "known_error": "On oxides and halides with a U in our tests, it missed measured formation enthalpies by 0.03 eV per atom and volumes by 1% on average. Its competing phases and elements may have used any of our builds. Put on one zero, their energies agreed within 0.13 meV per atom in nine of ten, but about one magnetic run in fifty ended in another state."}, "notes": ["A learned potential took the relaxation's first steps, and DFT finished it. No distortion of lower symmetry was looked for, except any that an order of spins or orbitals brings, so the crystal may be unstable against one.", "The values with spin–orbit coupling rest on a further run, with no atom moved and the spins started along c. All the others leave it out. In our tests on six compounds, our DFT code and VASP differed by 0.01 eV per atom on average in the coupling's effect on the formation energy.", "The hull is built from a list of measured and predicted phases of these elements, in the same method. Most of those were relaxed by a learned potential and then loosely by DFT, which in a few left the potential's cell as it was.", "The energies of the metals with a U, and of O₂, F₂ and Cl₂, each have a shift that is fitted to measured formation enthalpies.", "A label such as Tl1 counts that element's sites, in the structure's order.", "The formation energy is relative to hcp Tl, Ni's fitted energy, hcp Hf and O₂'s fitted energy.", "Our list of phases has no other structure of this formula, so none was compared.", "Its gap is called direct or indirect in the zone of the magnetic cell, which is twice as large as the crystal's primitive cell and folds its bands.", "In our tests on oxides of divalent Mn or Ni, the gap in r²SCAN with a U was mostly too narrow, by up to 1.8 eV.", "r²SCAN+U can choose the wrong magnetic order, or give one to a crystal that really has none."], "values": {"formation_energy_eV_per_atom": -1.774, "energy_above_hull_meV_per_atom": 79, "band_gap_eV": 1.0, "gap_is_direct": false, "least_direct_gap_eV": 1.18, "density_g_per_cm3": 9.84, "volume_Å3_per_atom": 12.53, "magnetic_order": "antiferromagnetic", "kind_of_order_is_decided_in_this_method": true, "net_moment_μB_per_formula_unit": 0.0, "formation_energy_with_spin_orbit_eV_per_atom": -1.755, "band_gap_with_spin_orbit_eV": 1.01, "dimensions_of_bonding": 3, "is_polar": true, "nearest_neighbours_Å": {"Hf–O": 2.05, "Ni–O": 2.08, "Tl–O": 2.17}, "neighbours": {"Tl1": "6 O (3 at 2.19 and 3 at 2.43 Å)", "Tl2": "6 O (3 at 2.17 and 3 at 2.55 Å)", "Ni": "6 O (3 at 2.08 and 3 at 2.11 Å) [NiO₆ octahedron, angles 85 to 96°]", "Hf": "6 O (3 at 2.05 and 3 at 2.15 Å) [HfO₆ octahedron, angles 83 to 98°]", "O1": "1 Hf at 2.05 Å, 1 Ni at 2.11 Å and 2 Tl at 2.19 and 2.55 Å", "O2": "1 Ni at 2.08 Å, 1 Hf at 2.15 Å and 2 Tl at 2.17 and 2.43 Å"}, "shortest_distances_of_other_pairs_Å": {"Tl–Hf": 3.18, "Tl–Ni": 3.25, "Tl–Tl": 3.9, "Ni–Hf": 3.93}, "lowest_mixture_of_other_formulas": [{"formula": "Tl2O3", "space_group": "Ia-3", "share_of_atoms": 0.5, "formation_energy_eV_per_atom": -0.872, "structure_is_from": "the Materials Project"}, {"formula": "HfO2", "space_group": "P2_1/c", "share_of_atoms": 0.3, "formation_energy_eV_per_atom": -3.9, "structure_is_from": "the Materials Project"}, {"formula": "NiO", "space_group": "Fm-3m", "share_of_atoms": 0.2, "formation_energy_eV_per_atom": -1.234, "structure_is_from": "the Materials Project"}], "energy_above_that_mixture_meV_per_atom": 79}, "structure": {"cell": {"a": 5.504, "c": 14.324}, "sites": [["Tl", "3a", 0, 0, 0], ["Tl", "3a", 0, 0, 0.4908], ["Ni", "3a", 0, 0, 0.7174], ["Hf", "3a", 0, 0, 0.2223], ["O", "9b", 0.0568, 0.709, 0.2928], ["O", "9b", 0.0594, 0.3505, 0.792]], "relaxed_in": "r²SCAN+U (U = 2.4 eV on Ni)", "before_relaxation": {"source": "a calculated one from the Alexandria database", "space_group": "C2", "cell": {"a": 9.795, "b": 5.725, "c": 5.438, "beta": 122.9}, "sites": [["Tl", "4c", 0.2474, 0, 0.7805], ["Ni", "2a", 0, 0.9865, 0], ["Hf", "2b", 0, 0.487, 0.5], ["O", "4c", 0.0737, 0.741, 0.8217], ["O", "4c", 0.0753, 0.2357, 0.8302], ["O", "4c", 0.2404, 0.4679, 0.5969]]}}, "notes_on_the_results": {"notes": ["The crystal's relaxation began in space group C2 with 10 atoms in the primitive cell, and didn't keep that symmetry, though it ended within 0.03 Å of some that it had lacked.", "Through its 6 O, Tl1 shares a face with 1 Hf, edges with 3 Ni, and corners with 6 Tl (Tl–O–Tl 116 to 118°) and 3 Hf. Through its 6 O, Tl2 shares a face with 1 Ni, edges with 3 Hf, and corners with 6 Tl (Tl–O–Tl 116 to 118°) and 3 Ni. Through its 6 O, Ni shares a face with 1 Tl, edges with 3 Tl, and corners with 3 Tl and 6 Hf. Through its 6 O, Hf shares a face with 1 Tl, edges with 3 Tl, and corners with 3 Tl and 6 Ni.", "Occupations of the d shells' natural orbitals, out of 1 for each spin, with U = 2.4 eV on Ni: Ni, majority 1.00 × 3, 0.99 × 2 and minority 1.00, 0.99 × 2, 0.13 × 2."]}, "run_times": {"relaxation_and_ground_state": ["The learned potential PET-OMat, first guess at the structure, which DFT may not use (10 atoms): 11 s on 4 vCPUs (AMD EPYC).", "Our DFT code, r²SCAN+U single point, 7 runs (10 atoms): from 9 s (72 k-points, spin-polarised) to 21 s (150 k-points, spin-polarised, light settings) on 4 vCPUs, summing to 98 s.", "Our DFT code, r²SCAN+U single point, 13 runs (spin-polarised): from 8 s (20 atoms, 75 k-points, light settings) to 77 s (20 atoms, 168 k-points) on 16 vCPUs, summing to 6.3 min.", "Our DFT code, r²SCAN+U relaxation, 7 runs: from 8 s (10 atoms, 147 k-points, 2 steps) to 4.2 min (20 atoms, 90 k-points, spin-polarised, 15 steps) on 16 vCPUs, summing to 6.3 min.", "Our DFT code, r²SCAN+U single point with band energies, 3 runs (20 atoms, spin-polarised): from 39 s (60 k-points, bands at 14 k-points) to 82 s (168 k-points, bands at 274 k-points) on 16 vCPUs, summing to 3.2 min.", "Our DFT code, r²SCAN+U+SOC single point with band energies (20 atoms, 60 k-points, bands at 14 k-points): 1.7 min on 16 vCPUs (Intel Xeon).", "Together these used 4.8 vCPU-hours."]}}